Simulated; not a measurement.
{"formula": "Ba2MgAu2", "space_group": "Ibam", "property": "optical response and colour of a metal", "method": {"name": "r²SCAN", "program": "dft", "known_error": "In our tests on 21 metals, its reflectance near 633 nm missed the measured one by 4 percentage points in the median, but by 19 to 28 in copper, TiN and AuAl₂, and in an earlier test by 38 in VN."}, "notes": ["The spectrum is that of independent particles, without local fields or spin–orbit coupling. The free electrons' damping isn't calculated, but taken as 0.1 eV. The transitions between bands are smeared by 0.1 eV, and their lifetimes, which would smooth peaks and dips, are left out.", "A reflectance is a flat surface's at normal incidence, and the colour is that of its mirror reflection in daylight. They and ε are means over polarisations. The film is free-standing and has that mean ε, and the sunlight is AM1.5G. The sphere is far smaller than the wavelength, and a value for a range is a mean over photon energy. The dip is the lowest clear local minimum from 390 to 750 nm, and its place is only rough.", "r²SCAN puts the filled d bands of Au too high, so any transitions from them begin too low, in a true metal by some tenths of an eV.", "The lowest plasmon is taken as the first energy at which ε₁ rises through zero with an ε₂ under 2, or under 5 if that zero is sharp. The strongest peak of energy loss can lie far higher."], "structure": {"cell": {"a": 8.153, "b": 12.539, "c": 6.553}, "sites": [["Ba", "8j", 0.1518, 0.3512, 0], ["Mg", "4a", 0, 0, 0.25], ["Au", "8j", 0.2307, 0.099, 0]], "relaxed_in": "r²SCAN", "starting_structure": "a calculated one from the Alexandria database"}, "values": {"unscreened_plasma_energy_of_free_electrons_eV": 2.13, "least_unscreened_plasma_energy_over_polarisations_eV": 1.88, "polarisation_of_plasmon_and_onset": "along c", "lowest_plasmon_eV": 3.52, "interband_onset_eV": null, "width_of_clear_window_above_plasmon_eV": 0.0, "reflectance_percent": {"450 nm": 52, "550 nm": 64, "633 nm": 63, "650 nm": 61}, "permittivity_at_633_nm": {"ε1": -8.2, "ε2": 14}, "dip_in_reflectance": {"wavelength_nm": 740, "reflectance_percent": 58}, "interband_ε2": {"0.5 eV": 62, "0.75 eV": 38, "1 eV": 27, "1.25 eV": 22, "1.5 eV": 19, "2 eV": 13, "3 eV": 3.5, "5 eV": 4.7}, "plasmonic_quality_−ε1/ε2_at_633_nm": 0.57, "colour_CIELAB": {"L*": 83, "a*": -2, "b*": 9, "C*": 10}, "sunlight_absorbed_by_an_opaque_piece_percent": 40, "daylight_through_a_10_nm_film_percent": 41, "width_of_hyperbolic_range_eV": 0.0, "absorption_of_a_small_sphere_in_water_um2_per_um3": {"400 to 700 nm": 42, "700 to 1350 nm": 6.8}, "mean_interband_ε2_from_800_to_2500_nm": 31}, "ground_state": {"method": "r²SCAN", "program": "dft", "energy_above_hull_meV_per_atom": 30, "magnetic_order": "none"}, "notes_on_the_results": {"notes": ["The free electrons' plasma energy is 2.13 eV (2.2 along a, 1.9 along b and 2.3 along c). The plasmon is given for light polarised along c, where the crystal conducts best. That polarisation's ε₁ first rises through zero at 0.13 eV, but with an ε₂ of 300 that is too damped to count as a plasmon. The lowest zero that is sharp, or has little loss, is the plasmon at 3.52 eV. By axis, the lowest plasmons are: 7.34 eV (a zero at 0.27 eV is too damped) along a, none under 8 eV (a zero at 0.52 eV is too damped) along b and 3.52 eV (a zero at 0.13 eV is too damped) along c.", "Up to 8 eV, the mean ε₂ of the transitions between bands has a local peak of 5.4 at 4.8 eV. For light polarised along c, the ε₂ of the transitions between bands is already over 1 at 0.3 eV, the lowest energy that is looked at, so no onset is given. It is over 1 at the plasmon, so no clear window, in which it would stay under 1, opens there.", "At 633 nm, depending on the polarisation, it reflects 60% along a, 64% along b and 64% along c, a contrast of 4 points.", "Between 0.5 and 5 eV, a small sphere of it in water absorbs with its most prominent peak at 3.09 eV, where its cross-section for each volume is 97 μm² per μm³ and ε is −3.1 + 2.2i for the polarisation that absorbs most. The sphere's plasmon needs ε₁ near −3.5 and a small ε₂.", "From 0.53 eV to 1.36 eV, ε₁ is negative for one polarisation and positive for another, and that is the widest of several such stretches. But to count as hyperbolic it has to be larger in size than ε₂ in both, and no such range is 0.05 eV wide. Within that stretch it comes nearest at 0.84 eV, where ε is −13 + 43i along a, 9.0 + 27i along b and −23 + 36i along c."]}, "run_times": {"this_property": ["r²SCAN single point with independent-particle optics (10 atoms, 240 k-points, 120-point k-mesh for the optics, 180 bands, k·p interpolation between the k-points): 2.0 min on 4 vCPUs (AMD EPYC)."]}}